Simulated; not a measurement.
{"formula": "Li(NH3)I", "space_group": "Cmc2_1", "property": "lattice thermal conductivity", "of": {"temperature_K": 600}, "method": {"name": "the phonons' Boltzmann equation with three-phonon, four-phonon and isotope scattering, and wave-like tunnelling between branches, on forces from r²SCAN+rVV10", "program": "The DFT code, phono3py 4.13 and FourPhonon 1.3, with our own scripts for the force constants", "known_error": "In our tests near 300 K, some in PBEsol, crystals that were too anharmonic for this method or had imaginary modes came out at 0.3 to 4 times the measured value."}, "notes": ["The crystal is taken as perfectly ordered, and any mixing of its elements on one kind of site, as in a solid solution, would usually lower the conductivity, and greatly if their masses differ widely.", "Wavevectors q are in the reciprocal axes of the conventional cell.", "The values leave out spin–orbit coupling.", "The remaining notes are on the crystal's structure and ground state.", "The gap in r²SCAN+rVV10 is typically 20 to 30% too narrow, by our tests.", "With spin–orbit coupling a gap in r²SCAN+rVV10 is usually too narrow, so it needn't be nearer the real one than the gap without."], "caution": "Some of these results are doubtful; see the notes after them.", "structure": {"cell": {"a": 4.523, "b": 14.207, "c": 5.894}, "sites": [["Li", "4a", 0, 0.1739, 0], ["N", "4a", 0, 0.0726, 0.235], ["H", "4a", 0, 0.1023, 0.3921], ["H", "8b", 0.179, 0.0292, 0.2305], ["I", "4a", 0, 0.3468, 0.2243]], "relaxed_in": "r²SCAN+rVV10", "starting_structure": "a calculated one from the Materials Project"}, "values": {"conductivity_W_per_m_K": null}, "ground_state": {"method": "r²SCAN+rVV10", "program": "dft", "energy_above_hull_meV_per_atom": 0, "magnetic_order": "none"}, "notes_on_the_results": {"notes": ["The conductivity isn't settled, since at 600 K the calculated widths of its phonons are on average 100.0% of their frequencies, counting none as over 100%, and we trust this perturbation theory only up to 8%. Without four-phonon scattering, whose calculated rates are unsure once they are so high, the mean width would be 22.3%. The fitted force constants give no imaginary phonon.", "Much of the heat would pass by tunnelling between modes, which this method overestimates in a crystal of weakly bound layers, chains or molecules. The solution itself came to 0.14 W/(m K), as a mean over directions. That and the figures below may be far off, and count as no values. In our tests, crystals that were too anharmonic mostly came out at 0.4 to 0.9 times their measured conductivities, but CuI at 4 times. The force constants were fitted to the forces in 118 randomly displaced supercells, with Born charges found by perturbation theory with r²SCAN.", "By direction, the solution came to 0.16 W/(m K) along a, 0.14 along b and 0.13 along c. The lowest isn't settled, since much of it is tunnelling between modes, which this method overestimates across weakly bound layers or chains.", "The heat capacity is 1.86 MJ/(m³ K). In displacements as large as classical thermal motion's, the cubic forces are 30% of the harmonic ones. The strongest bonds set that figure, which says little of a loosely held atom. Over all the modes, most of which carry little heat, the phonons' widths are on average 100.0% of their frequencies, and would be 22.3% without four-phonon scattering. Four-phonon collisions make 95% of the scattering of those that carry the heat.", "Half of the heat is carried by phonons below 24 cm⁻¹, and nine tenths below 49, in a spectrum that reaches 3528 and whose widest gap runs from 1668 to 3416. Half is carried by free paths of over 0.36 nm, in modes that hold 0.02% of the heat capacity. Half is carried by phonons that are faster than 2.5 km/s, and half by those that live longer than 0.14 ps. These medians follow whichever modes still carry the heat, so more scattering can raise them.", "By frequency, 37% of the heat is carried below 20 cm⁻¹, and from there, in steps of 10 cm⁻¹, the shares are 47, 5, 1 and 6%, with 4% above 60. By branch, counted from the lowest at each wavevector, the first 6 carry 5, 0, 84, 0, 5 and 2%, and the other 30 together 2%.", "These are the 8 modes with the largest shares of the heat on this mesh of 702 wavevectors, each with its number of equivalent wavevectors, its frequency, speed and lifetime, and their joint share: branch 3 at q = (0, 0, 1/9), ×2, 16 cm⁻¹, 2.5 km/s, 0.40 ps, 34.5%; branch 3 at q = (0, 1/3, 0), ×2, 24 cm⁻¹, 2.9 km/s, 0.15 ps, 22.8%; branch 3 at q = (0, 1/3, 1/9), ×4, 28 cm⁻¹, 2.4 km/s, 0.13 ps, 21.4%; branch 3 at q = (0, 0, 2/9), ×2, 31 cm⁻¹, 2.1 km/s, 0.06 ps, 2.6%; branch 5 at q = (0, 1/3, 4/9), ×4, 54 cm⁻¹, 0.93 km/s, 0.13 ps, 2.0%; branch 3 at q = (0, 1/3, 2/9), ×4, 36 cm⁻¹, 1.7 km/s, 0.03 ps, 1.7%; branch 1 at q = (0, 0, 2/9), ×2, 18 cm⁻¹, 1.4 km/s, 0.08 ps, 1.6%; branch 1 at q = (0, 2/3, 1/9), ×4, 23 cm⁻¹, 1.1 km/s, 0.04 ps, 0.9%. The modes nearest Γ also stand for the longer waves that the mesh misses, so their shares, and those of the lowest frequencies, depend on the mesh. The four-phonon rates are sampled at random, so the lifetime and share of a mode that is scattered mostly that way can be far off.", "It would be 151% higher without four-phonon scattering, the same with one isotope of each element, and the same by relaxation times, which treat every collision as resisting the flow. Tunnelling between modes gives 99% of it, or 0.14 W/(m K), which is left out of the shares of the heat above. In grains of 100 nm, whose walls scatter every phonon, it is 0.14 W/(m K), or 100% as much. That includes 0.14 W/(m K) of tunnelling, which was calculated again with the walls' scattering added to the modes' widths. Of the heat in those grains, tunnelling aside, half is carried below 24 cm⁻¹ and nine tenths below 51, and the lowest three branches carry 90%. Tunnelling isn't calculated again for the mean values without four-phonon scattering and with one isotope of each element, but is held at 0.14 W/(m K).", "By the fitted force constants, the lowest optical mode at Γ is 48 cm⁻¹, moving the atoms mostly along a, with 93% of its kinetic energy on I; and the lowest mode of the waves that double the cell, at q = (1/2, 1/2, 1/2), is 24 cm⁻¹, with 83% of its kinetic energy on I. Under 40 cm⁻¹ the fit can be off by tens of cm⁻¹, and can hide a weak instability. A mode can be low because its atoms are heavy, so these shares needn't show which atom is held most loosely.", "At 600 K its phonons are strongly damped. Heat then also shifts their frequencies, which is left out, and can change the value by a third or more. The widths and the four-phonon share may be too high, and the conductivity too low, since the crystal has stiff bonds, with phonons up to 3528 cm⁻¹, and where such bonds swing, as in a molecular ion, this method can overstate four-phonon scattering. Hydrogen's zero-point motion is large, and its effect on the force constants is left out. In our test, r²SCAN gave LiH 1.5 times its measured conductivity, and NaH 3 times a pressed pellet's.", "In its harmonic spectrum, by frozen waves, a mode at Γ or on the zone's boundary is too soft, beside the calculation's noise, to be sure of its frequency or that it's real.", "The remaining notes are on the crystal's structure and ground state.", "The crystal's relaxation began in space group P2_1 with 12 atoms in the primitive cell, and ended within 0.03 Å of the higher symmetry of space group Cmc2_1."]}, "run_times": {"this_property": ["Drawing of randomly displaced supercells: 2 s on 4 vCPUs (AMD EPYC).", "r²SCAN+rVV10 single point, 30 runs: from 8 s (36 atoms, 2×2×2 k-mesh) to 15 s (48 atoms, 4 k-points) on 4 vCPUs (AMD EPYC), summing to 6.2 min.", "r²SCAN+rVV10 single point, 92 runs: from 5 s (36 atoms, 12 k-points) to 11 s (60 atoms, 2×2×2 k-mesh) on 16 vCPUs (AMD EPYC), summing to 12 min.", "r²SCAN DFPT permittivity and Born charges with their ground state (12 atoms, 54 k-points, further k-points of its own for the field's response): 9 s on 16 vCPUs (AMD EPYC).", "phono3py and FourPhonon, phonon Boltzmann transport with three-phonon scattering and randomly sampled four-phonon processes, after a fit of force constants to given forces (12 atoms, 702 three-phonon q-points): 4.3 min on 16 vCPUs (AMD EPYC).", "Together these used 4.8 vCPU-hours."]}}